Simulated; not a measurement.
{"reaction": "[MoOF(OH)₃(H₂O)]⁻ + HF ⇌ [MoOF₂(OH)₂]⁻ + 2 H₂O", "what": "Exchange of hydroxide, oxide or water for HF, to give Mo(V) with 2 × fluoride, at a net charge of −1", "ligand": {"name": "fluoride", "as_a_neutral_molecule": "HF", "SMILES_without_its_movable_protons,_and_with_its_donors_numbered": "[F-:1]"}, "about": "An equilibrium in water at 25 °C and infinite dilution, of the sort that decides what wet etches, cleans and polishes dissolve and keep in solution. A complex here has one central atom, and is given in its lowest form found, with whatever number of bound waters that has. Ions and ligands are crossed to fill series, so many of these species would really precipitate, polymerise or react further, or form too slowly to be seen, and none of that is considered.", "series": ["Exchange of hydroxide, oxide or water for HF, to give M(V) with 2 × fluoride, at a net charge of −1", "Exchange of hydroxide, oxide or water for L, with a charge of 0, to give Mo(V) with 2 × L, at a net charge of −1", "Exchange of hydroxide, oxide or water for HF, to give Mo(V) with n × fluoride, at a net charge of −1", "Exchange of hydroxide, oxide or water for HF, to give Mo(V) with 2 × fluoride, at a net charge of q"], "method": {"solvent": "There are two models of the water, both inside a continuum. The fuller one gives each solute 12 explicit outer waters, beyond any that are bound to its centre. The other has no outer waters. The continuum has no hydrogen bonds, and hydrates small or highly charged ions too weakly, so without outer waters a reaction that neutralises charge is often too favourable by many powers of ten.", "structures": "The learned potential OrbMol-v2, with a cheap continuum and corrections from DFT, searched the number of bound waters, the donors, the protons' places, the shape and the conformation. The lowest forms were then relaxed in B3LYP-D4 by PySCF, in C-PCM water with SMD's radii, with def2-SVP on H to F, def2-TZVP on heavier atoms (less the main groups' f functions), and diffuse functions on N, chalcogens and halogens. They were ranked by their free energy in ωB97M-V, the main method, less 8 kJ/mol for each bound water, which is our estimate of its gain from outer waters. The lowest was given outer waters, as were any close second and any likely form with one or two more bound waters, which may last only among outer ones. The lowest of those was then taken, by that method and the potential's vibrations, or by DFT's own where those were in doubt. It's used in every method. The model with no outer waters uses the form from which that cluster was begun, which needn't be its own lowest. Except under its clusters, a species is described below as it is with no outer waters.", "outer_waters": "The learned potential searched about 250 arrangements of the outer waters on that form, and B3LYP-D4 relaxed the whole of the likeliest cluster in which the solute keeps its protons and ligands. Its vibrations are from one-sided differences of DFT's forces, less the potential's estimate of their anharmonic error. A solute X has the chemical potential of X(H₂O)₁₂, less that of (H₂O)₁₂ at a twelfth of the liquid's concentration. One minimum so stands for the liquid's many arrangements. Bound waters may come off as it relaxes, which leaves more than 12 outer ones, and those further ones are subtracted at water's own chemical potential. The solute's conformation isn't searched again among the waters, so it may keep an inner hydrogen bond that they would really open. A free ligand, or an ion with only water's ligands, usually has the mean of two or three independent searches. Any CCSD(T) value with outer waters is ωB97M-V's, plus what CCSD(T) changes in the reaction without them, in which each proton is for this counted as H₃O⁺ less H₂O. There is none if a species has another form among the waters.", "free_energies": "All methods share the terms for nuclear motion: a rigid rotor with B3LYP-D4's unscaled harmonic vibrations, from differences of its forces, with Grimme's free-rotor entropy for modes under about 100 cm⁻¹. Small imaginary wavenumbers, which waters' nearly free turns often give, count as real. The terms include the spin's multiplicity and the symmetry number, which for a complex and its clusters is that of its donors on the nearest ideal polyhedron, halved if it's chiral and its ligand isn't. A linear complex has the whole molecule's, if that is larger. Other forms, conformers and orbital degeneracy aren't counted. Solutes are at 1 mol/L, and water is the pure liquid.", "stand_ins": "So it searched again, with a closed-shell element standing in for the centre, for the forms and outer waters of [MoOF(OH)₃(H₂O)]⁻, and for the forms and outer waters of [MoOF₂(OH)₂]⁻. DFT relaxed both results with the real element, and the second was taken if it was clearly lower or a new form.", "energies": "Final energies are single points by PySCF, in the def2-TZVPD basis with density fitting, in SMD's continuum of water at 25 °C, with SMD18's radii for Br and I and at least 2 Å for each metal. Elements past Kr have def2's scalar-relativistic core potentials, and there is no other relativity, no spin–orbit coupling and no counterpoise correction. The second continuum is C-PCM, with 1.2 times the van der Waals radii (1.32 Å for H, and at least 2.4 Å for metals) and no surface tensions. The values in a vacuum are on the same structures. There most ions with two or more negative charges don't bind their last electrons, which only the basis holds in. Open shells are unrestricted. Several fillings of the centre's open shell were tried where its levels lie close.", "water": "With outer waters, a water molecule's chemical potential is the step from (H₂O)₁₂ to (H₂O)₁₃, by the means of about 16 searches of each. Without them, it's that of one molecule in the continuum, at 55.34 mol/L.", "properties": "Charges, spins and Wiberg's bond orders are of ωB97M-V's orbitals in SMD, in intrinsic atomic orbitals that are built on the free atoms' Hartree–Fock orbitals. The frontier levels are that calculation's too, where the lowest empty one is often a diffuse state, and the dipole is about the centre of mass.", "tests": "Of 464 species that were searched again with twice the starts, 13 came out over 14 kJ/mol lower with outer waters, which is 2.5 powers of ten in a constant, and 13 as much higher. The largest fall was 25 kJ/mol. Of 925 searches of outer waters on ions that had several, 1 ended over 25 kJ/mol above their middle one, or the lower of two. Such a stray is left out, but wouldn't be noticed in a complex with a ligand, which nearly always has only one. In 189 reactions with no outer waters, ωB97M-V/def2-QZVPPD was 2.9 kJ/mol from the main method on average (4.2% of their free energies' mean size). In 189 reactions with no outer waters, ωB97M-V by Psi4 was 0.9 kJ/mol from the main method on average (1.3% of their free energies' mean size).", "runs": "The runs below include those on rival forms, whose warnings needn't apply to the forms that are used."}, "results": [{"model": "with 12 outer waters", "equation": "[MoOF(OH)₃(H₂O)]⁻ + HF ⇌ [MoOF₂(OH)₂]⁻ + 2 H₂O", "known_error": "We found too few measured constants of this sort to check it. As a rough guide, this is the check of our binding constants. Against 553 binding constants that were measured, or follow from measured constants, ωB97M-V's values with 12 outer waters were 2.5 powers of ten off on average (50% of their mean size), with a mean error of +1.8.", "scatter": "Independent searches of one solute's outer waters scatter by about 6 kJ/mol, which here is a standard deviation of about 1.5 in the value.", "log₁₀ K of exchange": {"ωB97M-V": 3.3, "PBE0-D3(BJ)": 4.7, "r²SCAN-D4": 2.3}, "agreement": "The 3 methods agree in sign, and span 2.4, or 73% of ωB97M-V's value. They share the structures and the model of the water, whose errors aren't in that spread."}, {"model": "with no outer waters", "equation": "[MoOF(OH)₃(H₂O)]⁻ + HF ⇌ [MoOF₂(OH)₂]⁻ + 2 H₂O", "known_error": "We found too few measured constants of this sort to check it. As a rough guide, this is the check of our binding constants. Against 553 binding constants that were measured, or follow from measured constants, ωB97M-V's values with no outer waters were 9.3 powers of ten off on average (185% of their mean size), with a mean error of +9.3.", "log₁₀ K of exchange": {"ωB97M-V": 9.9, "PBE0-D3(BJ)": 10.4, "r²SCAN-D4": 10.0, "LC-ωPBE-D3(BJ)": 10.9}, "agreement": "The 4 methods agree in sign, and span 1.0, or 10% of ωB97M-V's value. They share the structures and the model of the water, whose errors aren't in that spread.", "in_another_continuum": {"ωB97M-V in C-PCM": 10.0}}], "free_energy's_parts_kJ_per_mol": {"ωB97M-V energy in a vacuum": -75.3, "ωB97M-V SMD solvation": 30.7, "B3LYP-D4 nuclear motion, with spin and symmetry": -11.8, "total with no outer waters": -56.4, "ωB97M-V change to the model with outer waters": 37.8, "total with 12 outer waters": -18.6}, "species": [{"species": "[MoOF(OH)₃(H₂O)]⁻", "spin": "doublet", "spins_tried": ["doublet"], "ωB97M-V_⟨S²⟩": 0.755, "coordination_number": 6, "shape": "distorted octahedral", "opposite_each_other": ["F and OH", "H₂O and O", "OH and OH"], "bonds_to_the_centre": [{"donor": "F", "B3LYP-D4_lengths_Å": [1.983], "ωB97M-V_bond_orders": [0.5]}, {"donor": "O", "B3LYP-D4_lengths_Å": [1.698], "ωB97M-V_bond_orders": [1.78]}, {"donor": "OH", "B3LYP-D4_lengths_Å": [1.971, 1.983, 1.985], "ωB97M-V_bond_orders": [0.67, 0.64, 0.64]}, {"donor": "H₂O", "B3LYP-D4_lengths_Å": [2.629], "ωB97M-V_bond_orders": [0.1]}], "ωB97M-V_charges_e": {"Mo": 1.82, "F": -0.65, "OH, on average": -0.53, "O": -0.65, "H₂O": 0.06}, "ωB97M-V_spin_on_the_centre": 0.97, "most_positive_proton": {"on": "O", "ωB97M-V_charge_e": 0.416, "B3LYP-D4_bond_length_Å": 0.97}, "ωB97M-V_levels_eV": {"highest filled": -8.327, "lowest empty": 0.73}, "ωB97M-V_dipole_D": 9.54, "ωB97M-V_SMD_solvation_energy_kJ_per_mol": -327.6, "B3LYP-D4_zero_point_energy_kJ_per_mol": 177.5, "symmetry_number": 1, "searched": {"relaxations by the learned potential": 264, "constitutions ranked by DFT": 12, "forms that DFT began to relax": 15}, "other_forms": [{"form": "[MoOF(OH)₃]⁻", "spin": "doublet", "shape": "square pyramidal", "donors": {"F": 1, "OH": 3, "O": 1}, "free_energy_above_it_with_no_outer_waters_kJ_per_mol": {"ωB97M-V": -15.4, "PBE0-D3(BJ)": -21.0, "r²SCAN-D4": -15.8, "LC-ωPBE-D3(BJ)": -18.9}}], "forms_compared_with_outer_waters": {"about": "Each is from its own search, and as DFT left it. Their free energies are by ωB97M-V and B3LYP-D4's vibrations, since the learned potential's were in doubt here.", "forms": [{"form": "[MoOF(OH)₃(H₂O)]⁻", "spin": "doublet", "shape": "octahedral", "donors": {"F": 1, "OH": 3, "O": 1, "H₂O": 1}, "free_energy_kJ_per_mol": 0}, {"form": "[MoOF(OH)₃]⁻", "spin": "doublet", "shape": "trigonal bipyramidal", "donors": {"F": 1, "OH": 3, "O": 1}, "free_energy_kJ_per_mol": 9}]}, "its_clusters_with_outer_waters": [{"hydrogen_bonds_given_to_the_outer_waters": 5, "hydrogen_bonds_taken_from_them": 5, "ωB97M-V_charge_on_them_e": -0.13, "B3LYP-D4_bonds_to_the_centre_Å": {"F": [2.002], "O": [1.696], "OH": [1.982, 1.998, 2.003], "H₂O": [2.38]}, "ωB97M-V_chemical_potential_less_that_with_no_outer_waters_kJ_per_mol": -3.7}]}, {"species": "HF", "spin": "singlet", "most_positive_proton": {"on": "F", "ωB97M-V_charge_e": 0.511, "B3LYP-D4_bond_length_Å": 0.936}, "ωB97M-V_most_negative_donor's_charge_e": -0.51, "ωB97M-V_levels_eV": {"highest filled": -14.327, "lowest empty": 2.126}, "ωB97M-V_dipole_D": 2.17, "ωB97M-V_SMD_solvation_energy_kJ_per_mol": -17.9, "B3LYP-D4_zero_point_energy_kJ_per_mol": 23.4, "symmetry_number": 1, "searched": {"relaxations by the learned potential": 88, "constitutions ranked by DFT": 1, "forms that DFT began to relax": 1}, "its_clusters_with_outer_waters": [{"hydrogen_bonds_given_to_the_outer_waters": 1, "hydrogen_bonds_taken_from_them": 2, "ωB97M-V_charge_on_them_e": 0.17, "ωB97M-V_chemical_potential_less_that_with_no_outer_waters_kJ_per_mol": -12.1}, {"hydrogen_bonds_given_to_the_outer_waters": 1, "hydrogen_bonds_taken_from_them": 1, "ωB97M-V_charge_on_them_e": 0.16, "ωB97M-V_chemical_potential_less_that_with_no_outer_waters_kJ_per_mol": -9.1}, {"hydrogen_bonds_given_to_the_outer_waters": 1, "hydrogen_bonds_taken_from_them": 2, "ωB97M-V_charge_on_them_e": 0.17, "ωB97M-V_chemical_potential_less_that_with_no_outer_waters_kJ_per_mol": -8.6}]}, {"species": "[MoOF₂(OH)₂]⁻", "spin": "doublet", "spins_tried": ["doublet"], "ωB97M-V_⟨S²⟩": 0.755, "coordination_number": 5, "shape": "distorted trigonal bipyramidal", "opposite_each_other": ["F and F"], "bonds_to_the_centre": [{"donor": "F", "B3LYP-D4_lengths_Å": [1.958, 1.962], "ωB97M-V_bond_orders": [0.54, 0.53]}, {"donor": "O", "B3LYP-D4_lengths_Å": [1.692], "ωB97M-V_bond_orders": [1.79]}, {"donor": "OH", "B3LYP-D4_lengths_Å": [1.951, 1.951], "ωB97M-V_bond_orders": [0.7, 0.7]}], "ωB97M-V_charges_e": {"Mo": 1.89, "F, on average": -0.63, "O": -0.65, "OH, on average": -0.5}, "ωB97M-V_spin_on_the_centre": 0.96, "most_positive_proton": {"on": "O", "ωB97M-V_charge_e": 0.392, "B3LYP-D4_bond_length_Å": 0.972}, "ωB97M-V_levels_eV": {"highest filled": -8.566, "lowest empty": 0.572}, "ωB97M-V_dipole_D": 3.72, "ωB97M-V_SMD_solvation_energy_kJ_per_mol": -253.2, "B3LYP-D4_zero_point_energy_kJ_per_mol": 87.5, "symmetry_number": 2, "searched": {"relaxations by the learned potential": 264, "constitutions ranked by DFT": 17, "forms that DFT began to relax": 14}, "other_forms": [{"form": "[MoOF₂(OH)₂(H₂O)]⁻", "spin": "doublet", "shape": "octahedral", "donors": {"F": 2, "O": 1, "OH": 2, "H₂O": 1}, "free_energy_above_it_with_no_outer_waters_kJ_per_mol": {"ωB97M-V": 8.9, "PBE0-D3(BJ)": 14.4, "r²SCAN-D4": 8.5, "LC-ωPBE-D3(BJ)": 12.3}}], "B3LYP-D4_harmonic_wavenumbers_cm⁻¹": "102 198 210 231 251 262 266 395 403 499 525 593 611 795 804 972 3754 3756", "B3LYP-D4_atoms_Å": "Mo 0.000 0.000 0.000; F 1.160 0.339 -1.540; F -1.203 -1.072 1.120; O 0.088 1.461 0.847; O -1.424 -0.083 -1.331; O 1.355 -1.316 0.489; H -2.263 -0.417 -0.972; H 1.078 -1.895 1.218", "forms_compared_with_outer_waters": {"about": "Each is from its own search, and as DFT left it. Their free energies are by ωB97M-V and the learned potential's vibrations, and are unsure by about 10 kJ/mol. ", "forms": [{"form": "[MoOF₂(OH)₂]⁻", "spin": "doublet", "shape": "trigonal bipyramidal", "donors": {"F": 2, "O": 1, "OH": 2}, "free_energy_kJ_per_mol": 0}, {"form": "[MoOF₂(OH)₂(H₂O)]⁻", "spin": "doublet", "shape": "octahedral", "donors": {"F": 2, "O": 1, "OH": 2, "H₂O": 1}, "free_energy_kJ_per_mol": 1}]}, "its_clusters_with_outer_waters": [{"hydrogen_bonds_given_to_the_outer_waters": 2, "hydrogen_bonds_taken_from_them": 5, "ωB97M-V_charge_on_them_e": -0.15, "B3LYP-D4_bonds_to_the_centre_Å": {"F": [1.973, 2.0], "O": [1.688], "OH": [1.934, 1.935]}, "ωB97M-V_chemical_potential_less_that_with_no_outer_waters_kJ_per_mol": 6.2}], "the_first_cluster's_B3LYP-D4_atoms_Å": "Mo 0.000 0.000 0.000; F 1.151 1.116 -1.196; F -1.036 -1.508 0.739; O -0.291 1.151 1.200; O -1.217 -0.048 -1.503; O 1.571 -1.109 0.208; H -2.108 -0.464 -1.349; H 1.460 -2.043 0.521; O 3.437 -1.454 -1.741; H 2.805 -1.265 -1.000; H 3.043 -0.969 -2.506; O 0.108 -3.935 -2.721; H 1.057 -3.996 -2.472; H -0.009 -3.033 -3.098; O 5.910 -0.376 -1.176; H 5.031 -0.774 -1.387; H 6.546 -0.906 -1.679; O -0.189 3.245 -2.250; H 0.361 4.036 -2.152; H 0.353 2.512 -1.888; O 1.530 -3.830 0.750; H 2.025 -4.026 -0.077; H 0.608 -4.072 0.529; O -1.159 -4.004 -0.316; H -0.713 -3.956 -1.204; H -1.150 -3.083 0.022; O -0.271 -1.356 -3.681; H -0.661 -0.853 -2.917; H -0.898 -1.250 -4.412; O 2.730 -4.060 -1.770; H 3.425 -4.653 -2.090; H 3.090 -3.137 -1.846; O -2.499 3.275 -0.696; H -3.149 3.794 -1.191; H -1.687 3.295 -1.255; O -3.774 -3.817 -1.119; H -3.842 -4.209 -2.003; H -2.839 -3.985 -0.837; O -3.709 -1.071 -1.169; H -3.770 -2.059 -1.203; H -4.285 -0.756 -1.881; O 2.095 0.088 -3.598; H 1.814 0.627 -2.833; H 1.293 -0.450 -3.786"}], "run_times": ["a search by a learned potential (OrbMol-v2, with a cheap continuum), with single points and forces by B3LYP-D4 in C-PCM water in PySCF, 2 runs (12 to 14 atoms): 143 to 219 s each on 8 vCPUs (AMD EPYC).", "relaxation of the likeliest forms by B3LYP-D4 in C-PCM water, in PySCF, 4 runs (11 to 12 atoms): 257 to 426 s each on 8 vCPUs (AMD EPYC, Intel Xeon).", "a search by a learned potential (OrbMol-v2, with a cheap continuum and a closed-shell stand-in for the centre), with single points and forces by B3LYP-D4 in C-PCM water in PySCF, 2 runs (11 to 12 atoms): 160 to 233 s each on 8 vCPUs (AMD EPYC).", "a search by a learned potential (OrbMol-v2, with a cheap continuum), with single points by B3LYP-D4 in C-PCM water in PySCF, 2 runs (2 to 3 atoms): 18 to 21 s each on 8 vCPUs (AMD EPYC).", "relaxation of the likeliest forms by B3LYP-D4 in C-PCM water, in PySCF, 2 runs (2 to 3 atoms): 16 to 17 s each on 4 vCPUs (AMD EPYC).", "vibrations by B3LYP-D4 in C-PCM water, in PySCF, 4 runs (2 to 9 atoms): 5 to 201 s each on 4 vCPUs (AMD EPYC).", "def2-TZVPD single points in PySCF, in four functionals in SMD water, and in ωB97M-V also in C-PCM and a vacuum, 11 runs (2 to 12 atoms): 9 to 392 s each on 4 vCPUs (AMD EPYC, Intel Xeon).", "vibrations by B3LYP-D4 in C-PCM water, in PySCF, 2 runs (11 to 12 atoms): 117 to 147 s each on 16 vCPUs (AMD EPYC, Intel Xeon).", "a search of outer waters by a learned potential (OrbMol-v2, with a cheap continuum), 7 runs (38 to 48 atoms): 374 to 1,107 s each on 32 vCPUs (AMD EPYC, Intel Xeon).", "relaxation with outer waters by B3LYP-D4 in C-PCM water, in PySCF, 11 runs (38 to 48 atoms): 313 to 2,557 s each on 16 vCPUs (AMD EPYC, Intel Xeon).", "a search of outer waters by a learned potential (OrbMol-v2, with a cheap continuum), with a closed-shell stand-in for the centre, 4 runs (44 to 48 atoms): 662 to 1,193 s each on 32 vCPUs (AMD EPYC, Intel Xeon).", "def2-TZVPD single points in PySCF, in three functionals in SMD water, 4 runs (44 to 48 atoms): 976 to 1,499 s each on 16 vCPUs (AMD EPYC, Intel Xeon).", "vibrations with outer waters by B3LYP-D4 in C-PCM water, in PySCF, 9 runs (38 to 48 atoms): 856 to 3,273 s each on 32 vCPUs (AMD EPYC, Intel Xeon).", "def2-TZVPD single points in PySCF, in three functionals in SMD water, 3 runs (38 atoms): 551 to 857 s each on 8 vCPUs (AMD EPYC, Intel Xeon)."]}